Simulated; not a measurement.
{"material": "amorphous SiO₂/largely crystalline HfO₂ with an oxide layer of 75% Lu and 25% Ca", "family": "dipole layers between amorphous silica and largely crystalline hafnia", "design": {"dopant": "Ca", "codopant": "Lu", "share": 75}, "added_cations_1e14_per_cm2": {"Ca": 1.81, "Lu": 5.44}, "method": "Learned potentials made this structure. NEP89 quenched the two films, and PET-MAD relaxed them, and then, with every mass set to 25 u, melted the middle of the stack at 5000 K, held it at 3200 K for 4.5 ps, cooled it to 1400 K in 9 ps and then to 100 K, and relaxed it. r²SCAN at 500 eV (PAW, Γ point, dipole correction) then relaxed it for up to 12 steps, towards 0.12 eV/Å. Atoms tagged 0 stayed where the potentials put them, and those tagged 2 moved as one body. The undoped stacks' and crystalline oxides' values were calculated beforehand in the DFT code, with the same PAW files. A threshold shift is the vacuum step of a blank, which is the same stack with a layer of HfO₂, less this stack's.", "check_against_measurements": "This method missed its check: for six elements, differences between mean shifts were 0.32 V off, where 0.25 was allowed and predicting no change gives 0.44. That supports a large change's direction, and not its size. The other quantities are unchecked. No measured shift was compared for Ca. No measured shift was compared for Lu.", "limits": "There is no silicon channel, gate metal or fixed charge, and the layer was put at the interface by hand. The potentials have no explicit long-range electrostatics. PET-MAD's energies favour large dipoles more than r²SCAN's do, so it probably exaggerates differences between layers. The slab's free faces can set its gap. The melt's height is fixed by an assumed volume for each oxide, which the added thickness mostly repeats.", "note": "This is one small glass. Its step scatters from glass to glass by 0.6 to 1.2 V, depending on the layer, so only the mean of many is a prediction. A state's shares are as the DFT code divides it among the atoms, and another division would give other shares.", "zero_of_the_shifts": "The blank only adds HfO₂ to HfO₂, which should shift nothing, yet its vacuum step lies 0.26 ± 0.05 V from that of the stack with no layer, for an unknown cause. So the zero of these shifts is unsure by about that much, and those from the blank were mostly more negative than the measured ones.", "threshold_shift_of_all_cells_V": {"mean": -0.442, "standard_error": 0.078, "cells": 128, "mean_from_the_stack_with_no_layer": -0.178}, "r2SCAN": {"vacuum_step_hafnia_less_silica_eV": -1.247, "slab_gap_eV": 4.079, "highest_filled_state_shares": {"O": 0.93, "Si": 0.0, "Hf": 0.02, "Lu": 0.05, "Ca": 0.0}, "lowest_empty_state_shares": {"O": 0.49, "Si": 0.02, "Hf": 0.38, "Lu": 0.1, "Ca": 0.01}, "threshold_shift_V": -0.53, "largest_force_left_eV_per_angstrom": 0.07, "dopants": {"Ca": {"effective_coordination_number": 4.89, "oxygen_bond_angstrom": 2.339, "share_of_its_oxygens_on_Si": 1.0, "share_of_its_oxygens_on_Hf": 0.09}, "Lu": {"effective_coordination_number": 5.19, "oxygen_bond_angstrom": 2.18, "share_of_its_oxygens_on_Si": 0.63, "share_of_its_oxygens_on_Hf": 0.52}}, "Si_O_Si_bridges": 35, "oxygens_on_one_Si": 26, "O_O_bonds": 0}, "structure_from_the_learned_potentials": {"cell_angstrom": [10.5, 10.5, 29.0], "elements": "O O Si O Si Si Si O O O O Si O O O O O O O Si O Si O Si O Si Si O O Si O Si O O O O O Si O O Si O Si Si O O Si O O O O Si Si O O O Si O Si O O O O O O O O Si O Si Si O O O O O Hf O O Hf Hf Hf O O Hf O O O O O Hf O O Hf Hf Hf Hf O O O O O Hf O Hf O O O Hf O O O O O O O Hf Hf Hf Hf Hf O Hf Hf O O O O O O Hf O O Hf O O O Hf O O Hf O O O O O Lu O Ca Lu Ca O O O Lu Lu O Lu O Lu O O O", "tags": "1010111001001001011010101001001001000011101110100000010011100111011000101121211111112112222112121211112112212112222211111121211111112111122111111111111111111111111", "positions_angstrom": [[3.554, 1.219, 9.835], [4.858, 1.587, 7.512], [5.168, 7.098, 9.315], [4.294, 5.002, 6.59], [9.817, 7.196, 11.496], [2.888, 1.554, 11.315], [4.519, 7.476, 12.163], [9.667, 4.363, 5.994], [8.791, 8.791, 8.138], [5.134, 0.014, 17.28], [9.619, 6.216, 7.658], [8.195, 3.984, 6.615], [4.479, 6.676, 10.723], [8.882, 0.385, 5.043], [7.023, 5.058, 6.259], [9.372, 0.324, 9.606], [2.601, 3.229, 5.778], [4.123, 2.521, 16.52], [7.148, 1.258, 13.358], [2.325, 1.642, 5.879], [1.72, 2.578, 14.492], [7.65, 1.052, 5.889], [10.286, 7.116, 9.903], [9.894, 7.629, 8.394], [0.394, 9.095, 15.156], [5.708, 5.776, 6.847], [1.197, 8.036, 6.118], [9.925, 3.434, 10.219], [0.794, 8.129, 7.716], [0.125, 5.529, 6.564], [6.221, 8.289, 9.71], [8.999, 10.402, 8.143], [2.305, 1.253, 7.482], [7.601, 4.78, 10.748], [0.942, 1.291, 5.136], [7.701, 0.554, 7.441], [5.988, 5.991, 8.434], [3.509, 1.893, 8.389], [1.838, 0.368, 11.759], [8.3, 7.756, 11.346], [4.09, 0.869, 16.374], [0.524, 9.231, 5.266], [7.005, 8.63, 11.099], [9.792, 9.874, 16.083], [4.078, 1.739, 12.348], [8.339, 3.732, 8.212], [7.01, 3.517, 17.717], [3.242, 3.494, 8.398], [4.696, 9.592, 6.955], [5.389, 7.23, 6.185], [7.774, 2.646, 5.836], [4.857, 0.524, 6.254], [4.173, 8.086, 6.863], [3.486, 4.86, 15.237], [3.883, 7.493, 8.356], [3.593, 0.827, 5.27], [8.33, 3.592, 9.919], [10.478, 10.42, 17.493], [3.048, 5.866, 14.01], [1.544, 5.079, 7.224], [6.196, 0.616, 5.355], [9.982, 5.728, 12.169], [1.9, 2.803, 11.05], [7.632, 2.243, 10.694], [0.556, 6.672, 5.497], [0.238, 8.271, 12.203], [4.508, 0.755, 14.814], [10.387, 0.167, 5.623], [2.803, 8.039, 6.002], [2.924, 4.26, 6.993], [7.893, 1.118, 11.869], [10.269, 0.291, 7.233], [2.459, 2.853, 21.259], [8.397, 1.198, 21.095], [6.02, 4.587, 22.133], [8.484, 8.904, 16.215], [1.746, 6.333, 23.11], [5.003, 6.306, 20.456], [2.527, 0.44, 16.535], [2.119, 6.554, 19.042], [5.709, 6.313, 18.458], [3.394, 4.298, 17.264], [8.081, 4.743, 17.443], [8.499, 7.982, 21.145], [9.431, 1.084, 22.888], [7.303, 2.657, 19.096], [2.842, 1.052, 19.377], [6.019, 1.086, 22.141], [8.217, 2.834, 23.235], [3.075, 8.085, 23.072], [6.908, 6.339, 21.515], [3.269, 8.249, 19.485], [1.61, 5.484, 17.215], [1.746, 9.83, 23.114], [4.021, 8.142, 21.305], [6.909, 2.835, 21.516], [8.946, 1.13, 19.03], [8.215, 6.329, 23.23], [1.664, 2.998, 17.507], [9.717, 0.752, 15.176], [9.666, 6.68, 17.818], [0.587, 7.95, 19.915], [9.432, 4.585, 22.875], [5.838, 3.812, 13.48], [8.211, 2.139, 14.923], [3.071, 1.082, 23.061], [10.494, 2.826, 22.172], [7.409, 6.466, 19.555], [6.909, 9.836, 21.518], [8.491, 4.768, 21.113], [2.595, 6.316, 21.221], [8.214, 9.83, 23.241], [10.493, 6.332, 22.174], [10.493, 9.83, 22.183], [6.018, 8.086, 22.142], [0.706, 4.58, 23.948], [3.964, 4.53, 21.216], [3.963, 1.046, 21.183], [6.884, 9.666, 17.568], [10.225, 4.585, 17.471], [1.402, 2.514, 19.508], [4.955, 2.809, 20.714], [9.431, 8.085, 22.884], [9.55, 6.614, 19.835], [3.073, 4.586, 23.06], [6.463, 7.637, 17.21], [5.586, 4.371, 17.91], [2.5, 9.808, 21.264], [0.426, 5.156, 19.478], [6.934, 2.797, 16.263], [7.316, 4.81, 12.825], [5.005, 9.86, 20.706], [0.705, 1.085, 23.957], [0.999, 1.711, 16.039], [7.512, 6.226, 14.129], [8.702, 3.552, 13.588], [1.707, 8.212, 17.724], [1.745, 2.832, 23.108], [0.704, 8.079, 23.955], [8.05, 0.72, 17.222], [1.643, 9.627, 19.164], [3.017, 4.389, 19.326], [0.361, 0.758, 19.818], [9.957, 2.842, 18.686], [3.848, 6.291, 17.801], [9.425, 1.035, 12.31], [4.093, 2.874, 14.182], [7.477, 9.907, 19.446], [1.148, 4.828, 10.703], [0.147, 1.444, 10.745], [5.234, 10.42, 12.955], [2.314, 7.244, 14.455], [4.418, 6.305, 13.249], [9.94, 3.154, 15.906], [8.152, 6.672, 16.031], [0.18, 4.36, 13.968], [2.085, 5.007, 13.032], [1.631, 9.205, 13.235], [5.988, 8.194, 12.309], [0.998, 7.266, 16.08], [7.133, 10.23, 11.322], [3.541, 8.714, 12.394], [10.098, 5.711, 15.486]]}, "structure_after_r2SCAN": {"cell_angstrom": [10.5, 10.5, 29.0], "elements": "O O Si O Si Si Si O O O O Si O O O O O O O Si O Si O Si O Si Si O O Si O Si O O O O O Si O O Si O Si Si O O Si O O O O Si Si O O O Si O Si O O O O O O O O Si O Si Si O O O O O Hf O O Hf Hf Hf O O Hf O O O O O Hf O O Hf Hf Hf Hf O O O O O Hf O Hf O O O Hf O O O O O O O Hf Hf Hf Hf Hf O Hf Hf O O O O O O Hf O O Hf O O O Hf O O Hf O O O O O Lu O Ca Lu Ca O O O Lu Lu O Lu O Lu O O O", "tags": "1010111001001001011010101001001001000011101110100000010011100111011000101121211111112112222112121211112112212112222211111121211111112111122111111111111111111111111", "positions_angstrom": [[3.565, 1.254, 9.843], [4.858, 1.587, 7.512], [5.196, 7.142, 9.29], [4.294, 5.002, 6.59], [9.72, 7.396, 11.454], [2.821, 1.76, 11.225], [4.469, 7.713, 12.066], [9.667, 4.363, 5.994], [8.791, 8.791, 8.138], [4.968, 0.466, 17.196], [9.619, 6.216, 7.658], [8.195, 3.984, 6.615], [4.526, 6.769, 10.719], [8.882, 0.385, 5.043], [7.023, 5.058, 6.259], [9.336, 0.374, 9.598], [2.601, 3.229, 5.778], [3.893, 2.91, 16.408], [7.025, 1.475, 13.314], [2.325, 1.642, 5.879], [1.549, 2.928, 14.356], [7.65, 1.052, 5.889], [10.268, 7.163, 9.905], [9.894, 7.629, 8.394], [0.295, 9.543, 14.935], [5.708, 5.776, 6.847], [1.197, 8.036, 6.118], [9.841, 3.649, 10.264], [0.794, 8.129, 7.716], [0.125, 5.529, 6.564], [6.18, 8.409, 9.628], [8.999, 10.402, 8.143], [2.305, 1.253, 7.482], [7.502, 4.986, 10.624], [0.942, 1.291, 5.136], [7.701, 0.554, 7.441], [5.988, 5.991, 8.434], [3.509, 1.893, 8.389], [1.739, 0.617, 11.687], [8.241, 8.011, 11.24], [3.844, 1.26, 16.344], [0.524, 9.231, 5.266], [6.927, 8.86, 11.01], [9.65, 10.308, 15.802], [3.964, 1.981, 12.298], [8.339, 3.732, 8.212], [6.775, 4.07, 17.488], [3.242, 3.494, 8.398], [4.696, 9.592, 6.955], [5.389, 7.23, 6.185], [7.774, 2.646, 5.836], [4.857, 0.524, 6.254], [4.173, 8.086, 6.863], [3.279, 5.182, 15.071], [3.883, 7.493, 8.356], [3.593, 0.827, 5.27], [8.259, 3.758, 9.897], [10.246, 10.865, 17.248], [2.876, 6.186, 13.845], [1.544, 5.079, 7.224], [6.196, 0.616, 5.355], [9.799, 5.947, 12.15], [1.865, 2.994, 10.855], [7.556, 2.432, 10.658], [0.556, 6.672, 5.497], [0.161, 8.474, 12.115], [4.15, 1.027, 14.764], [10.387, 0.167, 5.623], [2.803, 8.039, 6.002], [2.924, 4.26, 6.993], [7.787, 1.31, 11.836], [10.269, 0.291, 7.233], [2.297, 3.466, 21.015], [8.221, 1.779, 20.808], [5.838, 5.206, 21.851], [8.309, 9.39, 15.896], [1.564, 6.953, 22.828], [4.81, 6.924, 20.189], [2.294, 0.825, 16.685], [1.929, 7.136, 18.776], [5.479, 6.896, 18.193], [3.194, 4.766, 17.095], [7.868, 5.273, 17.209], [8.313, 8.596, 20.865], [9.249, 1.704, 22.606], [7.096, 3.2, 18.848], [2.681, 1.7, 19.16], [5.837, 1.706, 21.858], [8.035, 3.454, 22.952], [2.893, 8.704, 22.789], [6.726, 6.959, 21.233], [3.104, 8.862, 19.171], [1.413, 5.954, 16.991], [1.564, 10.45, 22.831], [3.827, 8.779, 21.016], [6.727, 3.455, 21.233], [8.767, 1.672, 18.766], [8.033, 6.948, 22.948], [1.444, 3.502, 17.326], [9.608, 1.194, 14.94], [9.48, 7.226, 17.516], [0.399, 8.561, 19.589], [9.251, 5.204, 22.593], [5.662, 4.077, 13.308], [8.001, 2.49, 14.881], [2.889, 1.702, 22.779], [10.312, 3.446, 21.889], [7.206, 7.084, 19.271], [6.727, 10.456, 21.236], [8.288, 5.365, 20.842], [2.408, 6.946, 20.945], [8.032, 10.45, 22.958], [10.311, 6.952, 21.892], [10.311, 10.45, 21.901], [5.836, 8.706, 21.86], [0.524, 5.199, 23.665], [3.789, 5.149, 20.957], [3.789, 1.662, 20.917], [6.748, 10.17, 17.292], [10.014, 5.085, 17.276], [1.189, 3.099, 19.321], [4.781, 3.433, 20.444], [9.249, 8.704, 22.601], [9.373, 7.253, 19.538], [2.891, 5.206, 22.777], [6.26, 8.174, 16.908], [5.371, 4.93, 17.704], [2.335, 10.418, 20.982], [0.209, 5.752, 19.242], [6.661, 3.346, 16.049], [7.158, 5.06, 12.676], [4.841, 10.48, 20.414], [0.524, 1.704, 23.675], [0.799, 2.137, 15.917], [7.301, 6.535, 13.921], [8.529, 3.822, 13.465], [1.522, 8.694, 17.418], [1.563, 3.451, 22.826], [0.522, 8.699, 23.673], [7.851, 1.285, 16.879], [1.531, 10.24, 18.748], [2.802, 4.969, 19.111], [0.191, 1.309, 19.505], [9.725, 3.413, 18.526], [3.638, 6.81, 17.537], [9.321, 1.185, 12.231], [3.918, 3.189, 14.078], [7.344, 10.467, 19.144], [1.081, 5.041, 10.631], [0.046, 1.64, 10.674], [5.112, 10.67, 12.941], [2.138, 7.561, 14.272], [4.305, 6.628, 13.225], [9.741, 3.539, 15.801], [7.933, 7.122, 15.772], [-0.015, 4.671, 13.829], [1.947, 5.325, 12.84], [1.569, 9.469, 13.08], [5.921, 8.444, 12.235], [0.758, 7.665, 15.85], [7.006, 10.459, 11.239], [3.471, 8.954, 12.188], [9.869, 6.093, 15.269]]}, "run_times": ["melt and quench of 2 cells with the learned potential PET-MAD, 64 runs (163 atoms): 2,431 to 6,362 s each on 4 vCPUs (AMD EPYC, Intel Xeon).", "r²SCAN relaxation, 128 runs (163 atoms): 152 to 1,458 s each on 16 vCPUs (AMD EPYC, Intel Xeon).", "HSE06 single point, 4 runs (163 atoms): 861 to 1,273 s each on 16 vCPUs (AMD EPYC, Intel Xeon)."]}